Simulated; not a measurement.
{"formula": "ZnVF5", "space_group": "C2/c", "property": "band gap and magnetic moments under pressure", "method": {"name": "r²SCAN+U (U = 1 eV on V), from cells of slightly less and more volume with the shape and atoms relaxed, at 0 K", "program": "dft", "known_error": "In our tests of r²SCAN on nine mostly stiff crystals without moments, the gap's dE/d ln V was on average 1.0 eV from the measured one and its dE/dP 7 meV per GPa, though a soft crystal's error per GPa can be many times that, and those tests say nothing of a magnet's slopes."}, "notes": ["The remaining notes are on the crystal's structure and ground state.", "In our tests on five chlorides and bromides, the gap in r²SCAN with a U was up to 1.5 eV too narrow. We have tested no fluoride, whose gap may be several eV too narrow.", "r²SCAN+U can choose the wrong magnetic order, or give one to a crystal that really has none."], "caution": "Some of these results are doubtful; see the notes after them.", "values": {"gap_slope_with_pressure_meV_per_GPa": -6.6, "gap_slope_with_log_volume_eV": 0.59, "least_direct_gap_slope_with_log_volume_eV": 0.5, "log_moment_slope_with_log_volume": 0.08, "hydrostatic_bulk_modulus_GPa": 89.0}, "structure": {"cell": {"a": 8.519, "b": 6.127, "c": 7.487, "beta": 116.63}, "sites": [["Zn", "4e", 0, 0.4689, 0.25], ["V", "4a", 0, 0, 0], ["F", "4e", 0, 0.1215, 0.25], ["F", "8f", 0.0269, 0.3015, 0.9555], ["F", "8f", 0.247, 0.0417, 0.6383]], "relaxed_in": "r²SCAN+U (U = 1 eV on V)", "starting_structure": "a calculated one from the Materials Project"}, "ground_state": {"method": "r²SCAN+U", "program": "dft", "energy_above_hull_meV_per_atom": 35, "band_gap_eV": 1.97, "magnetic_order": "antiferromagnetic"}, "notes_on_the_results": {"notes": ["With 2% less and more volume (steps of 0.02 in ln V), and the shape and atoms relaxed, in the same magnetic order, the pressure changes by +1.82 and −1.75 GPa, which is a bulk modulus of 89.0 GPa. Each 1% of volume changes a by 0.33%, b by 0.34% and c by 0.38%, and the angles too.", "The r²SCAN+U gap changes by −12 meV when squeezed and by +11 meV when stretched, so dE/d ln V is 0.59 eV and dE/dP is −6.6 meV per GPa.", "The least direct gap changes by −10 meV when squeezed and by +10 meV when stretched, so its dE/d ln V is 0.50 eV and its dE/dP is −5.6 meV per GPa.", "The integral of the spin density's size, which is 0.30 μB per atom, changes by −0.17% when squeezed and by +0.17% when stretched, so d ln m/d ln V is 0.08.", "In this method a strain lowers the structure's energy, so it is mechanically unstable, and these results are for it with its symmetry kept.", "A slope of under 1 eV in the volume is within the method's error, so even its sign is unsure."]}, "run_times": {"this_property": ["r²SCAN+U relaxation in a fixed cell, 9 runs (14 atoms, 245 k-points, spin-polarised): from 37 s (2 steps) to 78 s (4 steps) on 16 vCPUs (AMD EPYC), summing to 9.4 min.", "r²SCAN+U single point with band energies, 3 runs (14 atoms, 245 k-points, bands at 113 k-points, spin-polarised): 23 to 31 s each on 16 vCPUs (AMD EPYC), summing to 79 s.", "Together these used 2.9 vCPU-hours."]}}